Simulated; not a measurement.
{"formula": "NH4Li(H2PO4)2", "space_group": "P2_1/c", "property": "band gap", "method": {"name": "HSE06, without phonons or spin–orbit coupling, but for the values that name the coupling", "program": "dft"}, "notes": ["Coordinates of k are in the reciprocal axes of the conventional cell."], "values": {"band_gap_eV": 7.55, "gap_type": "indirect", "valence_top_at": "zone-boundary point k = (0, 0.5, 0.5)", "conduction_bottom_at": "Γ", "least_direct_gap_eV": 7.6, "least_direct_gap_at": "Γ", "band_gap_with_spin_orbit_eV": 7.55}, "structure": {"cell": {"a": 7.692, "b": 12.565, "c": 7.468, "beta": 102.61}, "sites": [["Li", "4e", 0.166, 0.1012, 0.193], ["P", "4e", 0.1848, 0.1623, 0.5878], ["P", "4e", 0.2457, 0.5801, 0.4623], ["O", "4e", 0.0121, 0.108, 0.6221], ["O", "4e", 0.075, 0.5558, 0.3249], ["O", "4e", 0.1355, 0.2239, 0.0266], ["O", "4e", 0.2068, 0.6825, 0.5743], ["O", "4e", 0.2689, 0.1016, 0.4539], ["O", "4e", 0.3177, 0.0068, 0.0977], ["O", "4e", 0.3252, 0.1613, 0.7772], ["O", "4e", 0.394, 0.6183, 0.362], ["N", "4e", 0.3624, 0.6229, 0.9604], ["H", "4e", 0.0393, 0.0405, 0.6989], ["H", "4e", 0.0765, 0.7006, 0.5466], ["H", "4e", 0.2689, 0.1822, 0.8795], ["H", "4e", 0.3184, 0.6738, 0.0475], ["H", "4e", 0.3114, 0.5479, 0.9705], ["H", "4e", 0.3179, 0.6495, 0.8286], ["H", "4e", 0.4957, 0.0724, 0.1145], ["H", "4e", 0.4995, 0.1194, 0.5068]], "relaxed_in": "r²SCAN+rVV10", "starting_structure": "a calculated one from the Materials Project"}, "ground_state": {"method": "r²SCAN+rVV10", "program": "dft", "energy_above_hull_meV_per_atom": 0, "band_gap_eV": 6.22, "magnetic_order": "none"}, "notes_on_the_results": {"notes": ["Spin–orbit coupling doesn't change the gap in r²SCAN on this structure, and so is taken not to change HSE06's."], "on_the_method": {"known_error": "In our tests on 19 crystals other than halides to which it gave over 6 eV, HSE06 missed the measured gap, mostly an edge of absorption, by 0.65 eV on average, and was usually too narrow."}}, "run_times": {"this_property": ["HSE06 single point with band energies (80 atoms, 8 k-points, bands at 4 k-points): 40 s on 32 vCPUs (AMD EPYC).", "r²SCAN single point, 2 runs (80 atoms): 8 s (12 k-points) and 13 s (60 k-points) on 16 vCPUs (AMD EPYC).", "r²SCAN single point with band energies, 2 runs (80 atoms, 12 k-points): 18 s (bands at 28 k-points) and 39 s (bands at 69 k-points) on 16 vCPUs (AMD EPYC).", "r²SCAN+SOC single point with band energies (80 atoms, 12 k-points, with a search for the band edges over many further k-points): 47 s on 16 vCPUs (AMD EPYC).", "Together these used 55 vCPU-minutes.", "Of these, the runs added for a study of the band edges with spin–orbit coupling (methods run: r²SCAN, r²SCAN+SOC) used 33 vCPU-minutes.", "A calculation may also rest on runs that weren't added for it."]}}